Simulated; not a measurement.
{"formula": "YSnF7", "space_group": "P2_1/c", "property": "point defect", "of": {"defect": "Sn on Y's site"}, "method": {"name": "r²SCAN supercell at one k-point, searched from several starting structures in PBEsol, relaxed in VASP, given its energies by single points in our DFT code, corrected for its size, and set against HSE06's band edges", "program": "VASP 6.6.1 for the supercells' structures, with our DFT code for their energies, our DFT code for the band edges and the permittivity, and pydefect 0.10.1 for the correction", "known_error": "This sort of defect wasn't checked systematically, but donors' levels deeper than 0.1 eV were 0.4 eV from measured ones on average, and anion vacancies' 0.6 eV; formation energies were 0.5 eV off for Schottky and Frenkel pairs, nearly all in halides, and a like calculation of neutral oxygen vacancies was 0.8 eV off. All those tests but the oxygen vacancies' had VASP's energies for the supercells, and not our DFT code's. The cells weren't relaxed again in our DFT code, which would usually change the energies only slightly. A capture's relaxation and emission peak are more sensitive to that."}, "notes": ["Charges from +1 to −1 were calculated, in a supercell of 72 atoms whose images lie 10.5 Å apart. There, at one mean-value k-point, away from Γ, VASP relaxed eleven defect structures with PBEsol, and then, with r²SCAN, the best at each charge that the defect held. A relaxation stops, often at its first step in the second functional, once it is predicted to gain under 4 meV more in the first or 8 meV in the second, and that gain is counted. One that runs out of steps may have up to 50 meV left. The size correction (after Kumagai and Oba) uses a static permittivity of 5.8 to 6.6 by axis.", "The remaining notes are on the crystal's structure and ground state.", "The gap of a halide in r²SCAN is typically 25 to 35% too narrow, by our tests."], "caution": "Some of these results are doubtful; see the notes after them.", "values": {"host_band_gap_eV": 7.67, "stable_charges": [1, 0, -1], "transition_levels": [{"charges": "+1/0", "above_valence_band_eV": 5.05, "below_conduction_band_eV": 2.62}, {"charges": "0/-1", "above_valence_band_eV": 5.14, "below_conduction_band_eV": 2.53}], "formation_energy_with_fermi_level_at_valence_band_top_eV": {"+1": -4.37, "0": 0.68, "-1": 5.81}, "formation_energy_with_fermi_level_in_mid_gap_eV": -0.54, "growth_for_these_energies": {"favours_the_defect": "most", "chemical_potentials_from_elements_at_0_K_eV": {"Sn": -2.34, "Y": -10.46}, "in_equilibrium_with": ["solid SnF₄ from the Materials Project", "solid SnF₃ (structure by analogy)"]}, "opposite_growth": {"chemical_potentials_from_elements_at_0_K_eV": {"Sn": -9.35, "Y": -14.67}, "in_equilibrium_with": ["F₂ gas at 1000 K and 1 bar", "solid YF₃ from the Materials Project"], "adds_to_formation_energy_eV": 2.8}, "unpaired_electrons": {"+1": 0, "0": 1, "-1": 0}, "capture_of_a_carrier": {"charge_before": 0, "captures": "hole", "zero_phonon_line_eV": 5.05, "relaxation_energy_eV": 1.71, "mean_phonon_energy_meV": 58, "huang_rhys_factor": 29.4, "classical_barrier_to_nonradiative_capture_eV": 1.63, "emission_peak_if_radiative_eV": 3.34, "emission_width_at_300_K_eV": 0.83}}, "structure": {"cell": {"a": 8.868, "b": 5.563, "c": 11.966, "beta": 117.62}, "sites": [["Y", "4e", 0.1866, 0.2416, 0.2654], ["Sn", "4e", 0.2719, 0.7433, 0.0431], ["F", "4e", 0.0226, 0.7415, 0.9462], ["F", "4e", 0.0327, 0.5864, 0.7332], ["F", "4e", 0.2558, 0.5448, 0.1741], ["F", "4e", 0.2723, 0.0252, 0.1426], ["F", "4e", 0.2782, 0.055, 0.4553], ["F", "4e", 0.2908, 0.5492, 0.4171], ["F", "4e", 0.479, 0.2268, 0.3605]], "relaxed_in": "r²SCAN", "starting_structure": "a calculated one from the Materials Project"}, "ground_state": {"method": "r²SCAN", "program": "our DFT code", "energy_above_hull_meV_per_atom": 0, "magnetic_order": "none"}, "notes_on_the_results": {"notes": ["Aligned by the mean electrostatic potential, HSE06's valence-band top lies 1.08 eV below r²SCAN's, and its conduction-band bottom 0.35 eV above r²SCAN's, whose gap is 6.24 eV with the supercell's settings. These values leave out spin–orbit coupling, which hardly changes the ground state's gap. Unless it is said below, a deep level stays put while those edges move, so its depth changes by that edge's shift.", "The formation energies and levels are from single points in our DFT code with r²SCAN, at the same k-point, on the structures that VASP relaxed: the perfect cell's and the defect's at charges of +1, 0 and −1. The elements' energies are our DFT code's too, as the chemical potentials are. The structures, the spins, the orbitals that decide which states count and the relaxation that follows a capture are VASP's. So are r²SCAN's own gap and band edges above, and the energy by which the perfect crystal traps a carrier, which therefore compares only roughly with the energies here.", "At a charge of +1, it has 8 F at 2.00 to 2.27 Å, where Y had 8 F at 2.17 to 2.35 Å. At a charge of 0, with one unpaired electron and 53% of the atoms' spin on one Sn, it has 8 F at 2.11 to 2.38 Å, where Y had 8 F at 2.17 to 2.35 Å. At a charge of −1, it has 8 F at 2.30 to 2.53 Å, where Y had 8 F at 2.17 to 2.35 Å.", "At a charge of 0 the defect can capture a hole from the valence-band top, which frees 5.05 eV. The atoms then move, by 2.9 amu^½ Å in mass-weighted distance, and give 1.71 eV to phonons, so the emission peaks at 3.34 eV. Of that relaxation, 0.54 eV is the correction for the cell's size, mostly for the ions' polarisation beyond it. The motion and its forces are only those within the cell. By the forces that set off that motion, the phonons' mean energy is 58 meV, and so the Huang–Rhys factor is 29. That makes the band 0.74 eV wide at half its height in the cold, and 0.83 eV at 300 K. The two states' parabolas cross 1.6 eV up, which is the classical barrier to capture without light. Any error in HSE06's gap passes into these energies. Stiff modes rule the phonons' mean energy, so the Huang–Rhys factor is a lower bound. The hole is taken from its band's edge, though by this method it first traps itself in this crystal, by 1.95 eV, which would lower the zero-phonon line by as much. In our tests in GaN, this method's emission peaks were 0.15 to 0.9 eV too low.", "F₂ is taken as no richer than at 1000 K and 1 bar, and all else is at 0 K. With the Fermi level less than 4.37 eV above the valence-band top, or less than 1.85 eV below the conduction-band bottom, its energy is below zero, so it would form until it had pushed the Fermi level back.", "The charge 0 is stable by only 0.05 eV, which is within this method's error, so it may not be stable at all. Only the nearest neighbours are listed, so longer bonds may be left out. HSE06 often makes so wide a gap too narrow, by a few tenths of an eV or, in the widest, by over 2 eV, so levels may lie further from one edge or both than is given, and one just inside the true gap may be missed. The edges' error also passes into the formation energies of charged states, and of those with a shallow or localised carrier."]}, "run_times": {"this_property": ["Our DFT code, r²SCAN single point (36 atoms, 24 k-points): 19 s on 4 vCPUs (Intel Xeon).", "Our DFT code, HSE06 single point (36 atoms, 12 k-points): 1.7 min on 16 vCPUs (Intel Xeon).", "Our DFT code, r²SCAN single point with band energies (36 atoms, 48 k-points, bands at 4 k-points): 18 s on 16 vCPUs (Intel Xeon).", "Our DFT code, r²SCAN DFPT Γ-point phonons, permittivity and Born charges with their ground state (36 atoms, 24 k-points, further k-points of its own for the field's response): 2.0 min on 16 vCPUs (AMD EPYC).", "pydefect, finite-size charge corrections, 12 runs: 2 to 3 s each on 4 vCPUs (AMD EPYC), summing to 31 s.", "Our DFT code, r²SCAN single point, 4 runs (72 atoms, 1 k-point): from 29 s to 2.0 min (spin-polarised) on 4 vCPUs (Intel Xeon), summing to 4.8 min.", "Its runs, timed or not, include those on the perfect crystal, and any on an element, but not those behind its hull of competing phases."]}}